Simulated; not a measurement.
{"formula": "SrAg2SiSe2S2", "space_group": "C2", "property": "elastic stiffness", "method": {"name": "r²SCAN, from the stresses under strains of about 1% with the atoms relaxed, at 0 K", "program": "dft", "known_error": "In our tests of r²SCAN on semiconductors and insulators without moments, the bulk modulus was typically 6% from the measured one (167 crystals), and the shear modulus 4%, mostly too high (57)."}, "notes": ["The constants are the independent ones, in Voigt's notation, with x along a and y in the plane of a and b.", "The first three moduli are a polycrystal's, as Hill's means of Reuss's and Voigt's bounds, and they give the sound speeds and the Debye temperature. The hydrostatic bulk modulus is a single crystal's, in the limit of zero pressure. The minimum conductivity is Cahill's estimate of what vibrations alone would carry in the same solid fully disordered, at high temperature, and isn't the crystal's.", "An elastically stable crystal can still have unstable vibrations.", "The remaining notes are on the crystal's structure and ground state.", "r²SCAN puts Cu's and Ag's filled d levels too high, so such a compound's gap is typically 0.6 to 1.1 eV too narrow, and can close."], "structure": {"cell": {"a": 9.735, "b": 7.783, "c": 6.903, "beta": 133.85}, "sites": [["Ag", "2a", 0, 0, 0], ["Ag", "2a", 0, 0.3884, 0], ["Sr", "2b", 0, 0.6792, 0.5], ["Si", "2b", 0, 0.166, 0.5], ["Se", "4c", 0.1918, 0.3345, 0.8758], ["S", "4c", 0.1792, 0.0143, 0.4949]], "relaxed_in": "r²SCAN", "starting_structure": "a calculated one from the Open Quantum Materials Database"}, "values": {"bulk_modulus_GPa": 43.6, "shear_modulus_GPa": 17.0, "young_modulus_GPa": 45.2, "poisson_ratio": 0.33, "elastically_stable": true, "elastic_constants_GPa": {"C11": 72.8, "C12": 31.2, "C13": 38.5, "C22": 56.3, "C23": 34.6, "C33": 79.5, "C44": 22.5, "C55": 16.6, "C66": 15.3, "C15": -13.5, "C25": -3.1, "C35": -10.3, "C46": -0.2}, "density_g_per_cm3": 4.87, "hydrostatic_bulk_modulus_GPa": 40.8, "bulk_modulus_bounds_GPa": [40.8, 46.4], "shear_modulus_bounds_GPa": [16.2, 17.8], "universal_anisotropy_index": 0.63, "bulk_over_shear_modulus": 2.56, "young_moduli_along_x_y_z_GPa": [43.8, 36.4, 50.2], "linear_compressibilities_along_x_y_z_per_TPa": [8.76, 10.2, 5.51], "longitudinal_sound_speed_km_per_s": 3.69, "transverse_sound_speed_km_per_s": 1.87, "mean_sound_speed_km_per_s": 2.1, "debye_temperature_K": 218, "minimum_lattice_thermal_conductivity_W_per_m_K": 0.5}, "ground_state": {"method": "r²SCAN", "program": "dft", "energy_above_hull_meV_per_atom": 22, "magnetic_order": "none"}, "run_times": {"this_property": ["r²SCAN relaxation in a fixed cell for the elastic constants, 9 runs (8 atoms, 294 k-points): from 24 s to 67 s (both of those: 5 steps) on 16 vCPUs, summing to 5.4 min."]}}